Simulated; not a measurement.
{"formula": "RhIrTe4", "space_group": "P2/m", "property": "plasma frequency and Fermi velocity", "method": {"name": "r²SCAN+rVV10", "program": "The DFT code and BoltzTraP2 26.3.1", "known_error": "In our tests on 28 metals, its plasma frequencies missed the measured ones by 13% in the median and were mostly too high, most of all in the magnets Fe and FeSn, at 1.7 and 2.6 times the measured."}, "notes": ["BoltzTraP2 interpolated the bands from 2826 irreducible k-points. The sums over the Fermi surface are at 300 K, without spin–orbit coupling. The plasma frequency is Drude's, unscreened. All electrons are taken to have one mean free path λ, which isn't calculated. Correlations that make electrons heavier are left out."], "structure": {"cell": {"a": 5.42, "b": 3.93, "c": 6.813, "beta": 90.21}, "sites": [["Rh", "1a", 0, 0, 0], ["Ir", "1f", 0, 0.5, 0.5], ["Te", "2m", 0.254, 0, 0.3345], ["Te", "2n", 0.2519, 0.5, 0.8337]], "relaxed_in": "r²SCAN+rVV10", "starting_structure": "a calculated one from the Alexandria database"}, "values": {"plasma_frequency_eV": 4.78, "rms_fermi_velocity_1e5_m_per_s": 6.26, "resistivity_times_mean_free_path_1e-16_ohm_m2": 14.4, "lowest_plasma_frequency_eV": 3.83, "highest_plasma_frequency_eV": 5.24, "resistivity_times_mean_free_path_along_best_axis_1e-16_ohm_m2": 12.2, "resistivity_times_mean_free_path_along_worst_axis_1e-16_ohm_m2": 21.4}, "ground_state": {"method": "r²SCAN+rVV10", "program": "dft", "energy_above_hull_meV_per_atom": 39, "magnetic_order": "none"}, "notes_on_the_results": {"notes": ["The plasma frequency is 5.24 eV along b, 5.15 at 5° from c and 3.83 at 5° from the normal to the bc plane, with a root mean square of 4.78. On their own k-mesh, these sums have 0.54 states per eV and atom at the Fermi level.", "The resistivity times λ is 12.2 × 10⁻¹⁶ Ω m² along b, 12.6 at 5° from c and 21.4 at 5° from the normal to the bc plane, with a harmonic mean of 14.4."]}, "run_times": {"this_property": ["r²SCAN+rVV10 single point with band energies, 8 runs (6 atoms, 280 k-points): from 7 s (bands at 140 k-points) to 27 s (bands at 1,024 k-points) on 16 vCPUs, summing to 1.9 min.", "BoltzTraP2, band interpolation and Boltzmann transport, 4 runs (6 atoms, 5 bands): from 5 s (140 irreducible k-points) to 46 s (2,826 irreducible k-points) on 4 vCPUs (Intel Xeon), summing to 66 s.", "Together these used 36 vCPU-minutes."]}}